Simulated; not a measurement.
{"series": "Selective deposition: a molecule's loss from a layer of EtOH [ethanol] on bare Cu(111), by each co-reactant", "what_changes": "the co-reactant", "about": "These values are gathered from the members' own records, and the series may have further members that aren't given here. A pair of members is compared in the methods that have both. The methods disagree on it if two put it in opposite orders, each by more than any stated margin, and it's otherwise too close to tell if one is within that margin. Signs are counted likewise. A percentage is null where the mean size is within the margin. Agreement between methods doesn't show that they're right.", "quantities": [{"quantity": "the energy of the fastest reaction's top, from the reactants, in eV", "methods_and_checks": ["Each member is the first loss from one small, full layer, of a molecule from its better-held half (or of the nearest pairs, for a disulfide). A molecule's going back as it came is left out of the losses by heat. Which sorts were searched depends on what lies near those molecules, such as a proton of the face's, so a difference between members may be their packings' doing. A lower path, or another reaction altogether, may exist. Plane-wave PAW DFT on slabs in the DFT code. Learned potentials proposed the structures, r²SCAN+rVV10 converged them, and any other method is a single point on those. Energies have no zero-point terms. The fastest of the searched reactions is taken for each member, by transition-state theory at 250 °C and 10 Pa, so its sort can change along the series. No rate can exceed the gas's collisions with a site. A star marks what is bound to the surface, and an amorphous face is one small patch, whose sites may not be typical. A product can fall back until its by-product leaves, or until a further step uses it up, which is assumed to take a second. An H atom that splits off an arriving molecule on a metal is assumed not to return. This method's transition states missed our check against measurements: r²SCAN+rVV10 put 18 of 19, mostly of small molecules on silicon and metals, lower against the gas than experiments do, and was off by 0.38 eV on average (76% of their mean size, or 3.7 decades in a rate at 250 °C), and rev-vdW-DF2 by 0.30 eV (59%). A second check judged r²SCAN+rVV10's mean errors by pass marks that we fixed beforehand. Its measurements are mostly of small molecules, and its desorptions mostly of weakly bound ones, near 200 K. The 55 free-energy barriers to desorption from metals were 22% off, mostly too high, which passes, but is no better than guessing one value for all (rev-vdW-DF2 was 30% off, mostly too low, and misses). Without Au and Ag r²SCAN+rVV10's error is 32%, which would miss. The 31 on bare oxides and graphite were 18% off, which passes (rev-vdW-DF2 was 29% off, and misses). The 20 prefactors of desorption were 1.5 decades off, mostly too high, which only just passes, but is no better than guessing one value for all. The 16 free-energy barriers to a first reaction on metals were 26% off, mostly too low, which misses (rev-vdW-DF2 was 26% off, mostly too low, and misses). The 14 free-energy barriers to a layer's decomposition on metals were 51% off, mostly too high, which misses, and is no better than guessing one value for all (rev-vdW-DF2 was 50% off, and misses). The worst was four times too high, in a perfect layer that left its fragments no free site, and 3 more layers gave no value. The 10 chances that a precursor reacts at a collision were 4.2 decades off, too high in 8, which misses, and is no better than guessing one value for all (rev-vdW-DF2 was 4.0 decades off, too high in 8, and misses). About half of those references are our estimates from the dose that saturates a face, whereas the calculation is for its best site. The 12 chances that H₂ or CH₄ reacts at a collision with a metal were 1.6 decades off, too high in 12, which passes (rev-vdW-DF2 was 1.0 decades off, too high in 10, and passes). The 43 full layers' densities were 27% off, which misses. On metals the outcome was right for 42 of 43 molecules that react on heating, and 18 of 27 that leave whole, which misses. Another 5 of its slowest cases hadn't ended. No rate was checked for a precursor of Mo, Ru or Hf, on a native oxide, or for any precursor on a layer. These are calculated steps on ideal slabs, and no forecast of whether or where a film grows, even where the methods agree. A rule that we built on such steps called 22 of 50 published cases of selective deposition rightly (44%), where always saying “no selectivity” gets 25."], "members": [{"member": "H₂ [hydrogen]", "note": "C₂H₅O* + H₂ → EtOH + H*. Its cell is the wider one.", "r²SCAN+rVV10": 0.42, "rev-vdW-DF2": 0.46, "optB88-vdW": 0.51}, {"member": "H₂O [water]", "note": "C₂H₅O* + H₂O → EtOH + OH*. In r²SCAN+rVV10 its products lie 0.64 eV above that top, which can matter more to its rate. Its cell is the wider one. The face has rearranged under the bound molecule, in that 2 of its Cu–O bonds parted. The binding includes that, and no barrier to it was searched for.", "r²SCAN+rVV10": -0.16, "rev-vdW-DF2": -0.13, "optB88-vdW": -0.18}], "agreement": {"margin": 0.03, "all methods": {"on_each_member's_sign": {"agree": 2, "disagree": 0}, "on_each_pair's_order": {"agree": 1, "disagree": 0}}, "rev-vdW-DF2 against r²SCAN+rVV10": {"on_each_member's_sign": {"agree": 2, "disagree": 0}, "on_each_pair's_order": {"agree": 1, "disagree": 0}, "mean_difference": 0.035, "mean_absolute_difference_as_percent_of_the_mean_size": 12.1, "mean_absolute_difference_in_changes_between_members_as_percent_of_their_mean_size": 1.7}, "optB88-vdW against r²SCAN+rVV10": {"on_each_member's_sign": {"agree": 2, "disagree": 0}, "on_each_pair's_order": {"agree": 1, "disagree": 0}, "mean_difference": 0.035, "mean_absolute_difference_as_percent_of_the_mean_size": 19.0, "mean_absolute_difference_in_changes_between_members_as_percent_of_their_mean_size": 19.0}}}, {"quantity": "the fastest reaction's barrier from the bound molecule, in eV", "methods_and_checks": ["Each member is the first loss from one small, full layer, of a molecule from its better-held half (or of the nearest pairs, for a disulfide). A molecule's going back as it came is left out of the losses by heat. Which sorts were searched depends on what lies near those molecules, such as a proton of the face's, so a difference between members may be their packings' doing. A lower path, or another reaction altogether, may exist. Plane-wave PAW DFT on slabs in the DFT code. Learned potentials proposed the structures, r²SCAN+rVV10 converged them, and any other method is a single point on those. Energies have no zero-point terms. The fastest of the searched reactions is taken for each member, by transition-state theory at 250 °C and 10 Pa, so its sort can change along the series. No rate can exceed the gas's collisions with a site. A star marks what is bound to the surface, and an amorphous face is one small patch, whose sites may not be typical. A product can fall back until its by-product leaves, or until a further step uses it up, which is assumed to take a second. An H atom that splits off an arriving molecule on a metal is assumed not to return. This method's transition states missed our check against measurements: r²SCAN+rVV10 put 18 of 19, mostly of small molecules on silicon and metals, lower against the gas than experiments do, and was off by 0.38 eV on average (76% of their mean size, or 3.7 decades in a rate at 250 °C), and rev-vdW-DF2 by 0.30 eV (59%). A second check judged r²SCAN+rVV10's mean errors by pass marks that we fixed beforehand. Its measurements are mostly of small molecules, and its desorptions mostly of weakly bound ones, near 200 K. The 55 free-energy barriers to desorption from metals were 22% off, mostly too high, which passes, but is no better than guessing one value for all (rev-vdW-DF2 was 30% off, mostly too low, and misses). Without Au and Ag r²SCAN+rVV10's error is 32%, which would miss. The 31 on bare oxides and graphite were 18% off, which passes (rev-vdW-DF2 was 29% off, and misses). The 20 prefactors of desorption were 1.5 decades off, mostly too high, which only just passes, but is no better than guessing one value for all. The 16 free-energy barriers to a first reaction on metals were 26% off, mostly too low, which misses (rev-vdW-DF2 was 26% off, mostly too low, and misses). The 14 free-energy barriers to a layer's decomposition on metals were 51% off, mostly too high, which misses, and is no better than guessing one value for all (rev-vdW-DF2 was 50% off, and misses). The worst was four times too high, in a perfect layer that left its fragments no free site, and 3 more layers gave no value. The 10 chances that a precursor reacts at a collision were 4.2 decades off, too high in 8, which misses, and is no better than guessing one value for all (rev-vdW-DF2 was 4.0 decades off, too high in 8, and misses). About half of those references are our estimates from the dose that saturates a face, whereas the calculation is for its best site. The 12 chances that H₂ or CH₄ reacts at a collision with a metal were 1.6 decades off, too high in 12, which passes (rev-vdW-DF2 was 1.0 decades off, too high in 10, and passes). The 43 full layers' densities were 27% off, which misses. On metals the outcome was right for 42 of 43 molecules that react on heating, and 18 of 27 that leave whole, which misses. Another 5 of its slowest cases hadn't ended. No rate was checked for a precursor of Mo, Ru or Hf, on a native oxide, or for any precursor on a layer. These are calculated steps on ideal slabs, and no forecast of whether or where a film grows, even where the methods agree. A rule that we built on such steps called 22 of 50 published cases of selective deposition rightly (44%), where always saying “no selectivity” gets 25."], "members": [{"member": "H₂ [hydrogen]", "note": "C₂H₅O* + H₂ → EtOH + H*. Its cell is the wider one.", "r²SCAN+rVV10": 0.44, "rev-vdW-DF2": 0.5, "optB88-vdW": 0.57}, {"member": "H₂O [water]", "note": "C₂H₅O* + H₂O → EtOH + OH*. In r²SCAN+rVV10 its products lie 0.64 eV above that top, which can matter more to its rate. Its cell is the wider one. The face has rearranged under the bound molecule, in that 2 of its Cu–O bonds parted. The binding includes that, and no barrier to it was searched for.", "r²SCAN+rVV10": 0.37, "rev-vdW-DF2": 0.32, "optB88-vdW": 0.31}], "agreement": {"margin": 0.03, "all methods": {"on_each_member's_sign": {"agree": 2, "disagree": 0}, "on_each_pair's_order": {"agree": 1, "disagree": 0}}, "rev-vdW-DF2 against r²SCAN+rVV10": {"on_each_member's_sign": {"agree": 2, "disagree": 0}, "on_each_pair's_order": {"agree": 1, "disagree": 0}, "mean_difference": 0.005, "mean_absolute_difference_as_percent_of_the_mean_size": 13.6, "mean_absolute_difference_in_changes_between_members_as_percent_of_their_mean_size": 157.1}, "optB88-vdW against r²SCAN+rVV10": {"on_each_member's_sign": {"agree": 2, "disagree": 0}, "on_each_pair's_order": {"agree": 1, "disagree": 0}, "mean_difference": 0.035, "mean_absolute_difference_as_percent_of_the_mean_size": 23.5, "mean_absolute_difference_in_changes_between_members_as_percent_of_their_mean_size": 271.4}}}, {"quantity": "the fastest reaction's effective free-energy barrier G at 250 °C and 10 Pa, in eV, such that its rate for a site is (kT/h) exp(−G/kT)", "methods_and_checks": ["Each member is the first loss from one small, full layer, of a molecule from its better-held half (or of the nearest pairs, for a disulfide). A molecule's going back as it came is left out of the losses by heat. Which sorts were searched depends on what lies near those molecules, such as a proton of the face's, so a difference between members may be their packings' doing. A lower path, or another reaction altogether, may exist. Plane-wave PAW DFT on slabs in the DFT code. Learned potentials proposed the structures, r²SCAN+rVV10 converged them, and any other method is a single point on those. Energies have no zero-point terms. The fastest of the searched reactions is taken for each member, by transition-state theory at 250 °C and 10 Pa, so its sort can change along the series. No rate can exceed the gas's collisions with a site. A star marks what is bound to the surface, and an amorphous face is one small patch, whose sites may not be typical. A product can fall back until its by-product leaves, or until a further step uses it up, which is assumed to take a second. An H atom that splits off an arriving molecule on a metal is assumed not to return. This method's transition states missed our check against measurements: r²SCAN+rVV10 put 18 of 19, mostly of small molecules on silicon and metals, lower against the gas than experiments do, and was off by 0.38 eV on average (76% of their mean size, or 3.7 decades in a rate at 250 °C), and rev-vdW-DF2 by 0.30 eV (59%). A second check judged r²SCAN+rVV10's mean errors by pass marks that we fixed beforehand. Its measurements are mostly of small molecules, and its desorptions mostly of weakly bound ones, near 200 K. The 55 free-energy barriers to desorption from metals were 22% off, mostly too high, which passes, but is no better than guessing one value for all (rev-vdW-DF2 was 30% off, mostly too low, and misses). Without Au and Ag r²SCAN+rVV10's error is 32%, which would miss. The 31 on bare oxides and graphite were 18% off, which passes (rev-vdW-DF2 was 29% off, and misses). The 20 prefactors of desorption were 1.5 decades off, mostly too high, which only just passes, but is no better than guessing one value for all. The 16 free-energy barriers to a first reaction on metals were 26% off, mostly too low, which misses (rev-vdW-DF2 was 26% off, mostly too low, and misses). The 14 free-energy barriers to a layer's decomposition on metals were 51% off, mostly too high, which misses, and is no better than guessing one value for all (rev-vdW-DF2 was 50% off, and misses). The worst was four times too high, in a perfect layer that left its fragments no free site, and 3 more layers gave no value. The 10 chances that a precursor reacts at a collision were 4.2 decades off, too high in 8, which misses, and is no better than guessing one value for all (rev-vdW-DF2 was 4.0 decades off, too high in 8, and misses). About half of those references are our estimates from the dose that saturates a face, whereas the calculation is for its best site. The 12 chances that H₂ or CH₄ reacts at a collision with a metal were 1.6 decades off, too high in 12, which passes (rev-vdW-DF2 was 1.0 decades off, too high in 10, and passes). The 43 full layers' densities were 27% off, which misses. On metals the outcome was right for 42 of 43 molecules that react on heating, and 18 of 27 that leave whole, which misses. Another 5 of its slowest cases hadn't ended. No rate was checked for a precursor of Mo, Ru or Hf, on a native oxide, or for any precursor on a layer. These are calculated steps on ideal slabs, and no forecast of whether or where a film grows, even where the methods agree. A rule that we built on such steps called 22 of 50 published cases of selective deposition rightly (44%), where always saying “no selectivity” gets 25."], "members": [{"member": "H₂ [hydrogen]", "note": "C₂H₅O* + H₂ → EtOH + H*. In r²SCAN+rVV10 that rate is 10^-1.4 s⁻¹. Its cell is the wider one.", "r²SCAN+rVV10": 1.5, "rev-vdW-DF2": 1.54, "optB88-vdW": 1.6}, {"member": "H₂O [water]", "note": "C₂H₅O* + H₂O → EtOH + OH*. In r²SCAN+rVV10 its products lie 0.64 eV above that top, which can matter more to its rate. In r²SCAN+rVV10 that rate is 10^1.4 s⁻¹. Its cell is the wider one. The face has rearranged under the bound molecule, in that 2 of its Cu–O bonds parted. The binding includes that, and no barrier to it was searched for.", "r²SCAN+rVV10": 1.21, "rev-vdW-DF2": 1.15, "optB88-vdW": 1.2}], "agreement": {"margin": 0.05, "all methods": {"on_each_member's_sign": {"agree": 2, "disagree": 0}, "on_each_pair's_order": {"agree": 1, "disagree": 0}}, "rev-vdW-DF2 against r²SCAN+rVV10": {"on_each_member's_sign": {"agree": 2, "disagree": 0}, "on_each_pair's_order": {"agree": 1, "disagree": 0}, "mean_difference": -0.01, "mean_absolute_difference_as_percent_of_the_mean_size": 3.7, "mean_absolute_difference_in_changes_between_members_as_percent_of_their_mean_size": 34.5}, "optB88-vdW against r²SCAN+rVV10": {"on_each_member's_sign": {"agree": 2, "disagree": 0}, "on_each_pair's_order": {"agree": 1, "disagree": 0}, "mean_difference": 0.045, "mean_absolute_difference_as_percent_of_the_mean_size": 4.1, "mean_absolute_difference_in_changes_between_members_as_percent_of_their_mean_size": 37.9}}}]}